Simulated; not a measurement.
{"formula": "Co3OF5", "space_group": "P2_1", "property": "orbital make-up of the electronic states", "method": {"name": "r²SCAN+U (U = 2.3 eV on Co), with Löwdin's projections of the states", "program": "our DFT code", "known_error": "In our tests on eleven compounds of Cr to Ni, VASP's U, which acts on other orbitals than our DFT code's, gave the d states 1 to 9 points more of the valence edge, in one made the lowest empty state another band's, and moved the d states' centre up by up to 0.4 eV and the anion's p down by up to 0.6 in the five where those were compared, while another choice of orbitals often changes a share by 10 to 60% of itself."}, "notes": ["Our DFT code projects the states on free atoms' orbitals, made orthogonal by Löwdin's method, and our own script averages over energy, so counts and shares are approximate.", "A shell's centre is the mean energy of the middle 80% of its filled states, over all its element's atoms, and its marks are the means around their 10% and 90% points. Its count includes its share of the bonds, so a formally empty shell has one too.", "What a shell has below the lowest energy that is counted, as in the 2s bands of N, O and F, is left out, so its count can be short.", "Energies are from the valence-band top, and states are counted down to −12 eV. A shell may have gaps between its marks, so its centre is a mean and needn't be a level. Weight in a distant band can pull a mark far out, and the centre too.", "The U lowers the filled states of the shell that it acts on and raises the empty ones, so these figures depend on its size.", "The shares of the highest filled and the lowest empty state are means over any states that are degenerate with them. Those within 0.3 eV can differ, since a flatter band nearby can outweigh that state.", "The rest of the states lies in shells that aren't named, such as most elements' outer s, or in no orbital, as between the atoms. Most metals' empty p shells aren't projected on, so their neighbours' counts and shares take in part of that weight.", "The remaining notes are on the crystal's structure and ground state.", "In our tests on five chlorides and bromides, the gap in r²SCAN with a U was up to 1.5 eV too narrow. We have tested no fluoride, whose gap may be several eV too narrow.", "r²SCAN+U can choose the wrong magnetic order, or give one to a crystal that really has none."], "caution": "The crystal's structure or ground state is in some doubt; see the notes after the results.", "values": {"filled_shells": {"Co 3d": {"electrons_per_atom": 7.0, "centre_eV": -2.98, "lower_mark_eV": -6.5, "upper_mark_eV": -0.4}, "O 2p": {"electrons_per_atom": 5.0, "centre_eV": -2.75, "lower_mark_eV": -5.9, "upper_mark_eV": -0.7}, "F 2p": {"electrons_per_atom": 5.7, "centre_eV": -4.46, "lower_mark_eV": -6.4, "upper_mark_eV": -2.3}}, "shares_within_0.3_eV_of_the_valence_band_top_percent": {"Co 3d": 80, "F 2p": 10, "O 2p": 10, "the rest": 1}, "shares_within_0.3_eV_of_the_conduction_band_bottom_percent": {"Co 3d": 75, "O 2p": 20, "F 2p": 3, "the rest": 2}, "shares_of_the_highest_filled_state_percent": {"Co 3d": 73, "O 2p": 15, "F 2p": 11, "the rest": 1}, "shares_of_the_lowest_empty_state_percent": {"Co 3d": 78, "O 2p": 16, "F 2p": 4, "the rest": 2}}, "structure": {"cell": {"a": 5.625, "b": 4.624, "c": 7.813, "beta": 92.5}, "sites": [["Co", "2a", 0.0777, -0.0101, 0.331], ["Co", "2a", 0.253, 0.5, 0.9905], ["Co", "2a", 0.3989, 0.9467, 0.6733], ["O", "2a", 0.217, 0.6891, 0.7617], ["F", "2a", 0.046, 0.7853, 0.1023], ["F", "2a", 0.1273, 0.1796, 0.564], ["F", "2a", 0.2898, 0.2907, 0.2295], ["F", "2a", 0.392, 0.77, 0.4302], ["F", "2a", 0.4501, 0.1827, 0.8925]], "relaxed_in": "r²SCAN+U (U = 2.3 eV on Co)", "starting_structure": "a calculated one from the Materials Project"}, "ground_state": {"method": "r²SCAN+U", "program": "our DFT code", "energy_above_hull_meV_per_atom": 51, "magnetic_order": "antiferromagnetic"}, "notes_on_the_results": {"notes": ["The remaining notes are on the crystal's structure and ground state.", "Another structure of this formula, one from the Materials Project in space group Pmn2_1, lies 8 meV per atom below the crystal.", "The electrons with a U may settle in several states, and this is the lowest that a search found in this cell."]}, "run_times": {"this_property": ["Our DFT code, r²SCAN+U single point with density of states (18 atoms, 120 k-points, 840-point k-mesh for the density of states, spin-polarised): 7.9 min on 16 vCPUs (Intel Xeon)."]}}